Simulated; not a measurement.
{"formula": "Sr2RhTiO6", "space_group": "Fm-3m", "property": "orbital make-up of the electronic states", "method": {"name": "r²SCAN, with Löwdin's projections of the states", "program": "our DFT code", "known_error": "In our tests on 61 crystals, our DFT code and VASP agreed within 0.05 eV on a centre and 1 point on a share nine times in ten, but another choice of orbitals often changes a share by 10 to 60% of itself, and typically moves a centre by 0.1 eV, or by 0.3 for an early metal's d and 0.7 for a metal's p."}, "notes": ["Our DFT code projects the states on free atoms' orbitals, made orthogonal by Löwdin's method, and our own script averages over energy, so counts and shares are approximate.", "A shell's centre is the mean energy of the middle 80% of its filled states, over all its element's atoms, and its marks are the means around their 10% and 90% points. Its count includes its share of the bonds, so a formally empty shell has one too.", "What a shell has below the lowest energy that is counted, as in the 2s bands of N, O and F, is left out, so its count can be short.", "Energies are from the Fermi level, and states are counted down to −12 eV. A shell may have gaps between its marks, so its centre is a mean and needn't be a level. Weight in a distant band can pull a mark far out, and the centre too.", "Densities of states are of both spins, and are converged to about 5%, except beside narrow peaks and in dips. Those at the Fermi level are averaged over about 0.1 eV, so beside a steep edge they take in its tail.", "The rest of the states lies in shells that aren't named, such as most elements' outer s, or in no orbital, as between the atoms. Most metals' empty p shells aren't projected on, so their neighbours' counts and shares take in part of that weight.", "The empty d shell of Sr is projected on for the shares, and not for the counts.", "The d shell of Sr is wide enough to take in part of the neighbours' states, so its weight at the Fermi level can be too high.", "The remaining notes are on the crystal's structure and ground state.", "Without a U, r²SCAN can turn an insulating oxide or halide with moments into a metal.", "r²SCAN can give a metal moments that are too large, or that the real one lacks, and can choose the wrong order."], "caution": "The crystal's structure or ground state is in some doubt; see the notes after the results.", "values": {"filled_shells": {"Rh 4d": {"electrons_per_atom": 6.9, "centre_eV": -3.72, "lower_mark_eV": -6.3, "upper_mark_eV": -0.3}, "Ti 3d": {"electrons_per_atom": 2.1, "centre_eV": -4.29, "lower_mark_eV": -6.2, "upper_mark_eV": -1.9}, "O 2p": {"electrons_per_atom": 5.0, "centre_eV": -3.4, "lower_mark_eV": -5.9, "upper_mark_eV": -1.2}}, "states_at_the_fermi_level_per_eV_per_atom": 0.28, "mean_states_per_eV_per_atom_in_ranges_from_the_fermi_level": {"−1.5 to 0 eV": 0.42, "−0.3 to 0 eV": 0.45, "0 to 0.3 eV": 0.25, "0 to 1.5 eV": 0.067}, "shares_at_the_fermi_level_percent": {"Rh 4d": 50, "O 2p": 44, "Sr 4d": 3, "Ti 3d": 1, "the rest": 2}, "states_at_the_fermi_level_per_eV_per_atom_of_its_element": {"Sr 4d": 0.037, "Rh 4d": 1.42, "Ti 3d": 0.028, "O 2p": 0.21}}, "structure": {"cell": {"a": 7.82}, "sites": [["Sr", "8c", 0.25, 0.25, 0.25], ["Rh", "4a", 0, 0, 0], ["Ti", "4b", 0.5, 0.5, 0.5], ["O", "24e", 0.2521, 0, 0]], "relaxed_in": "r²SCAN", "starting_structure": "a calculated one from the Alexandria database"}, "ground_state": {"method": "r²SCAN", "program": "our DFT code", "energy_above_hull_meV_per_atom": 0, "magnetic_order": "ferromagnetic"}, "notes_on_the_results": {"notes": ["Within 1.5 eV of the Fermi level the density of states, per eV and atom and averaged over about 0.1 eV, is highest (0.53) at −0.30 eV. Unaveraged, it is under 0.002, as in a gap or a very light band, from about +0.43 to +1.53 eV.", "The remaining notes are on the crystal's structure and ground state.", "The Rh ions lie on a symmetry axis and, by a rough count from the net moment, may have their d level partly filled. Uniform strains that split it led to no clearly lower state, but no run started from a Jahn–Teller distortion that alternates from ion to ion. So r²SCAN could have missed a gap that needs such a distortion, or an order of the orbitals or charges.", "The ground state leaves out spin–orbit coupling, which is strong on Rh, and can change or remove the moments, and with them the order and any gap."]}, "run_times": {"this_property": ["Our DFT code, r²SCAN single point with density of states, 2 runs (10 atoms, 8×8×8 k-mesh, 15×15×15 k-mesh for the density of states, spin-polarised): 15 to 18 s each on 16 vCPUs (AMD EPYC).", "Of these, the runs added for the analysis of the shells (methods run: r²SCAN) used 4.0 vCPU-minutes.", "Of these, the runs added for the analysis of the Fermi level (methods run: r²SCAN) used 4.8 vCPU-minutes.", "A calculation may also rest on runs that weren't added for it."]}}